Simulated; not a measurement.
{"formula": "AgGaSnSe4", "space_group": "I-4", "property": "dielectric response", "method": {"name": "r²SCAN perturbation theory for the field, and r²SCAN+rVV10 finite displacements for the vibrations, at 0 K", "program": "dft", "known_error": "In our tests against measurements, in r²SCAN, electronic permittivities over 5, in transition metals' compounds, were typically 16% too high (12 crystals), and static ones under 20 in those compounds were 13% off (10, mostly measured at room temperature)."}, "notes": ["In our tests on crystals that have gaps under 1.5 eV and no Pb or Bi, the electronic permittivity was up to 40% off.", "The indices and the reflectance, at normal incidence, hold well below the gap and above the vibrations, and the polarisability is by Clausius and Mossotti's relation. A single permittivity is a mean over directions, and the single index and the reflectance follow from the mean electronic permittivity. The principal indices are listed lowest first, and the birefringence is their spread.", "Tensors have x along a and y in the plane of a and b, and a Born tensor is that of the atom at its site's listed position, with a row for each direction of the field.", "The listed frequencies are harmonic, at Γ and transverse, with each degenerate set given once. Stability away from Γ wasn't calculated.", "The static permittivity is for a cell that keeps its shape, so it leaves out any part from a piezoelectric strain.", "The values leave out spin–orbit coupling.", "The remaining notes are on the crystal's structure and ground state.", "r²SCAN+rVV10 puts Cu's and Ag's filled d levels too high, so such a compound's gap is typically 0.6 to 1.1 eV too narrow, and can close."], "caution": "Some of these results are doubtful; see the notes after them.", "values": {"static_permittivity": 10.5, "electronic_permittivity": 7.66, "ionic_permittivity": 2.87, "refractive_index": 2.77, "principal_refractive_indices": [2.762, 2.762, 2.781], "birefringence": 0.019, "reflectance_below_the_gap": 0.22, "electronic_polarisability_Å3_per_formula_unit": 30.8, "static_permittivity_tensor": [[10.2, 0, 0], [0, 10.2, 0], [0, 0, 11.3]], "electronic_permittivity_tensor": [[7.63, 0, 0], [0, 7.63, 0], [0, 0, 7.73]], "born_charges_e": [{"site": "Ag", "mean": 1.07, "tensor": [[1.14, -0.01, 0], [0.01, 1.14, 0], [0, 0, 0.93]]}, {"site": "Ga", "mean": 2.66, "tensor": [[2.58, -0.66, 0], [0.66, 2.58, 0], [0, 0, 2.8]]}, {"site": "Sn", "mean": 3.07, "tensor": [[2.95, 0.74, 0], [-0.74, 2.95, 0], [0, 0, 3.32]]}, {"site": "Se", "mean": -1.7, "tensor": [[-2.03, -0.14, -0.65], [-0.11, -1.31, 0.15], [-0.61, 0.45, -1.76]]}], "infrared_active_frequencies_cm-1": [46, 63, 87, 115, 144, 153, 207, 227, 242, 248], "permittivity_that_each_adds": [0.27, 0.17, 0.13, 0.19, 0.29, 0.28, 0.43, 0.68, 0.12, 0.31], "other_optical_frequencies_cm-1": [128, 172, 201], "highest_polar_longitudinal_frequency_cm-1": 261}, "structure": {"cell": {"a": 5.878, "c": 10.817}, "sites": [["Ag", "2a", 0, 0, 0], ["Ga", "2c", 0, 0.5, 0.25], ["Sn", "2b", 0, 0, 0.5], ["Se", "8g", 0.2379, 0.2498, 0.6432]], "relaxed_in": "r²SCAN+rVV10", "starting_structure": "a calculated one from the Materials Project"}, "ground_state": {"method": "r²SCAN+rVV10", "program": "dft", "energy_above_hull_meV_per_atom": 11, "magnetic_order": "none"}, "notes_on_the_results": {"notes": ["The least direct gap is only 1.31 eV in r²SCAN+rVV10, whose gaps are usually too narrow, so the electronic permittivity and the figures that grow with it may be too large. In our tests r²SCAN's ε∞ was 7% above measurement in GaAs, but 29% in Cu₂O, whose band edge has d states.", "Of the 2.87 that the ions add to the mean permittivity, 0.68 comes from the vibration at 227 cm⁻¹ (kinetic energy 59% Se and 39% Sn), 0.43 from that at 207 cm⁻¹ (54% Se and 46% Ga) and 0.31 from that at 248 cm⁻¹ (58% Ga and 39% Se). The lowest vibration that adds 0.1 or more is at 46 cm⁻¹ (47% Ag and 44% Se), and adds 0.27. The polar vibrations' mean frequency, weighted by what each adds and taken over inverse squares, is 105 cm⁻¹.", "The lowest optical vibration's kinetic energy is 47% Ag and 44% Se, and the highest one's 58% Ga and 39% Se."]}, "run_times": {"this_property": ["r²SCAN+rVV10 finite-difference Γ-point phonons with their ground state (7 atoms, 128 k-points): 51 s on 16 vCPUs (AMD EPYC).", "r²SCAN DFPT permittivity and Born charges with their ground state (7 atoms, 128 k-points, 432-point k-mesh for the density and further k-points of its own for the field's response): 45 s on 16 vCPUs (AMD EPYC).", "Together these used 26 vCPU-minutes."]}}